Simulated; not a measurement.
{"material": "amorphous La₃₉Al₃₅Hf₂₆ oxynitride with 50% N", "family": "amorphous high-κ oxides", "design": {"base": "Hf", "second": "Al", "second_percent": 35, "third": "La", "third_percent": 39, "fourth": null, "fourth_percent": 0, "nitrogen": 50}, "nominal_atomic_percent": {"Al": 15.19, "Hf": 11.28, "La": 16.93, "N": 28.3, "O": 28.3}, "method": "One cell of this glass, which learned potentials quenched from the melt and DFT then relaxed. One cell's values scatter about the glass's. Springs kept the hot anions from pairing. So fast a quench leaves more disorder than a real glass has, and the composition may really crystallise or unmix. VASP then calculated the cells in r²SCAN+rVV10 at one k-point, without spin. A cell counts as relaxed if no force is over 0.15 eV/Å. A learned potential proposes how the ions follow a strain or a field, and directions in which it slides are pinned. That can leave one cell's modulus a fifth too high. The moduli are Voigt's averages, an upper bound. Neighbours are counted within 1.32 times the cation's usual distance to its three nearest anions, and their means are over the cations. The mean bond length averages each kind of bond's median. The formation energy is from the elements' crystals and molecules, whose runs had their own cutoff and k-meshes, with no correction. The electrons' responses are plain r²SCAN's. The spectrum is of independent electrons on a finer mesh, with the empty bands raised by HSE06's shift. Tauc's line is fitted where α is 30,000 to 200,000 per cm, and no gap is given where it ends well below the cells' lowest transitions. The index is at 633 nm, from ε∞ in a finite field, with that spectrum's dispersion.", "check_against_measurements": {"summary": "Against measurements on dense films and bulk glasses of oxides and oxynitrides, this method's mean error, and its root-mean-square error in a change, were: density 1% low and 5% (45 cases); Young's modulus 18% low and 21% (29 cases); index 1% high and 3% (34 cases); dielectric constant κ 3% low and 37% (76 cases); Tauc gap 13% low and 23% (31 cases, and 1 with no value). Over amorphous materials of all sorts, they were 1% high and 2% for 50 bond lengths, and 1% high and 13% for 53 coordination numbers. No formation energy or thermal conductivity was compared.", "properties": {"density": {"bar": "met", "least_change_taken_as_resolved": "12%"}, "Young's modulus": {"bar": "missed, with an error in a change of 21% (23% among films), against a bar of 11% and 64% for predicting no change", "least_change_taken_as_resolved": "26%"}, "refractive index": {"bar": "missed, with an error in a change of 4.1% among films, against a bar of 3.5% and 19% for predicting no change", "least_change_taken_as_resolved": "7%"}, "dielectric constant κ": {"bar": "missed, with an error in a change of 37% (45% among films), against a bar of 15% and 90% for predicting no change", "least_change_taken_as_resolved": "57%"}, "Tauc gap": {"bar": "missed, with an error in a change of 23%, against a bar of 9% and 39% for predicting no change", "least_change_taken_as_resolved": "26%"}, "mean bond length": {"bar": "missed, with an error in a change of 2.7% among films, against a bar of 2% and 22% for predicting no change", "least_change_taken_as_resolved": "4%"}, "mean coordination number": {"bar": "missed, with an error in a change of 13% (15% among films), against a bar of 10% and 69% for predicting no change", "least_change_taken_as_resolved": "17%"}}}, "known_limit": "In the comparison with measurements, five of nine films with much La or Zr had a calculated κ of 1.6 to 1.8 times the measured one, though two of LaLuO₃ had a third too little. So a rise in κ that comes from adding either may not be real.", "atoms_in_the_cell": {"Al": 16, "Hf": 12, "La": 17, "N": 29, "O": 30}, "density_g_per_cm3": 6.389, "youngs_modulus_gpa": 114.407, "mean_coordination": 5.156, "mean_bond_length_angstrom": 2.218, "formation_energy_ev_per_atom": -2.52, "bulk_modulus_gpa": 89.755, "shear_modulus_gpa": 44.428, "failures": [], "structure_from_the_learned_potential": {"cubic_cell_side_angstrom": 11.5, "positions_angstrom": {"Al": [[8.15, 9.119, 11.03], [6.6, 6.272, 9.768], [0.77, 4.99, 0.427], [1.369, 0.276, 1.975], [6.913, 2.159, 2.337], [8.946, 2.359, 4.307], [1.386, 0.648, 8.305], [10.614, 6.017, 2.83], [7.787, 5.483, 1.193], [7.721, 2.692, 6.924], [2.474, 9.62, 5.789], [2.612, 2.532, 7.006], [0.682, 7.206, 9.681], [11.134, 3.055, 6.259], [2.149, 7.422, 3.217], [0.379, 2.026, 11.067]], "Hf": [[10.744, 7.804, 0.731], [0.297, 0.466, 5.493], [11.064, 8.613, 3.929], [9.465, 3.12, 1.174], [7.178, 9.257, 8.516], [0.529, 2.834, 3.077], [5.798, 5.135, 7.38], [6.813, 4.911, 4.104], [8.018, 8.282, 2.758], [2.61, 9.433, 0.78], [3.231, 4.125, 4.747], [0.212, 10.389, 10.62]], "La": [[9.138, 0.725, 9.113], [2.984, 4.535, 9.512], [5.166, 0.614, 7.509], [9.554, 11.37, 1.547], [3.719, 8.311, 8.948], [5.356, 7.712, 0.794], [1.321, 6.091, 6.5], [6.079, 11.222, 0.185], [3.454, 1.16, 10.759], [3.86, 0.826, 3.698], [10.061, 4.706, 9.441], [8.902, 6.066, 6.452], [10.942, 9.174, 7.518], [8.383, 10.86, 5.226], [5.224, 8.332, 5.473], [6.673, 3.225, 10.139], [4.258, 4.162, 1.582]], "N": [[1.243, 0.776, 3.736], [1.252, 0.683, 10.179], [6.497, 6.226, 5.77], [8.117, 3.725, 5.379], [5.433, 9.543, 7.572], [11.354, 6.315, 11.007], [9.955, 9.35, 11.049], [9.54, 9.595, 3.057], [7.144, 7.932, 10.062], [0.54, 10.396, 1.152], [7.552, 5.377, 8.455], [1.425, 8.817, 10.297], [7.657, 3.897, 2.297], [0.441, 7.371, 2.412], [7.638, 10.613, 9.951], [4.889, 6.063, 8.994], [0.858, 1.895, 7.019], [10.216, 6.858, 4.542], [3.384, 8.083, 2.059], [10.061, 1.599, 5.616], [10.072, 2.025, 2.815], [7.264, 9.317, 1.181], [9.215, 6.75, 1.663], [4.274, 9.592, 11.135], [10.088, 1.787, 11.183], [5.054, 4.106, 3.981], [2.916, 4.386, 6.886], [11.189, 4.437, 1.886], [3.165, 1.473, 8.405]], "O": [[6.724, 6.501, 2.581], [1.586, 8.716, 4.498], [2.01, 6.477, 8.813], [7.556, 1.251, 3.76], [2.625, 3.228, 3.016], [1.184, 1.877, 1.173], [0.623, 3.757, 4.881], [4.432, 3.312, 10.908], [5.698, 1.114, 9.811], [7.023, 9.139, 4.336], [7.515, 0.88, 6.916], [10.781, 10.155, 5.421], [8.667, 9.189, 7.135], [8.677, 4.506, 11.332], [1.544, 10.737, 6.848], [10.989, 7.031, 8.29], [3.066, 11.311, 1.615], [2.558, 6.041, 4.298], [3.881, 10.408, 5.105], [5.233, 1.807, 1.904], [8.615, 2.844, 8.497], [10.746, 4.539, 7.122], [2.523, 5.175, 0.435], [7.734, 1.477, 0.905], [11.093, 11.088, 8.604], [3.532, 2.097, 5.552], [0.69, 3.715, 10.567], [2.884, 8.183, 6.723], [6.37, 5.572, 11.479], [6.043, 3.104, 7.57]]}}, "structure_relaxed_by_dft": {"cubic_cell_side_angstrom": 11.48, "positions_angstrom": {"Al": [[8.11, 9.117, 11.0], [6.597, 6.242, 9.754], [0.772, 4.986, 0.43], [1.339, 0.259, 1.967], [6.902, 2.151, 2.331], [8.945, 2.337, 4.299], [1.377, 0.645, 8.302], [10.617, 6.011, 2.828], [7.777, 5.473, 1.208], [7.704, 2.676, 6.893], [2.486, 9.638, 5.774], [2.623, 2.535, 7.019], [0.66, 7.191, 9.671], [11.13, 3.054, 6.252], [2.157, 7.427, 3.218], [0.371, 2.016, 11.047]], "Hf": [[10.724, 7.806, 0.733], [0.317, 0.475, 5.496], [11.066, 8.622, 3.911], [9.443, 3.104, 1.161], [7.168, 9.226, 8.494], [0.538, 2.843, 3.063], [5.771, 5.106, 7.374], [6.792, 4.897, 4.097], [7.983, 8.274, 2.749], [2.59, 9.405, 0.784], [3.207, 4.11, 4.745], [0.19, 10.37, 10.603]], "La": [[9.11, 0.7, 9.069], [2.991, 4.544, 9.512], [5.139, 0.584, 7.468], [9.497, 11.346, 1.538], [3.712, 8.294, 8.933], [5.349, 7.676, 0.771], [1.317, 6.082, 6.5], [6.03, 11.21, 0.214], [3.443, 1.172, 10.753], [3.834, 0.844, 3.677], [10.035, 4.681, 9.424], [8.897, 6.051, 6.434], [10.97, 9.147, 7.466], [8.369, 10.82, 5.216], [5.191, 8.288, 5.435], [6.687, 3.179, 10.12], [4.29, 4.17, 1.574]], "N": [[1.245, 0.766, 3.731], [1.256, 0.681, 10.173], [6.489, 6.209, 5.781], [8.1, 3.705, 5.344], [5.42, 9.486, 7.552], [11.316, 6.3, 11.001], [9.909, 9.351, 11.036], [9.513, 9.565, 3.039], [7.112, 7.907, 10.055], [0.509, 10.346, 1.167], [7.541, 5.33, 8.455], [1.398, 8.795, 10.285], [7.616, 3.888, 2.283], [0.457, 7.374, 2.391], [7.591, 10.594, 9.914], [4.878, 6.055, 8.997], [0.865, 1.913, 7.035], [10.263, 6.857, 4.561], [3.409, 8.088, 2.069], [10.066, 1.603, 5.606], [10.052, 2.026, 2.803], [7.241, 9.324, 1.174], [9.194, 6.736, 1.689], [4.243, 9.556, 11.104], [10.056, 1.771, 11.137], [5.032, 4.103, 3.973], [2.965, 4.39, 6.898], [11.177, 4.43, 1.893], [3.163, 1.455, 8.404]], "O": [[6.693, 6.489, 2.583], [1.612, 8.761, 4.464], [1.979, 6.462, 8.798], [7.569, 1.217, 3.723], [2.63, 3.219, 2.99], [1.125, 1.858, 1.188], [0.677, 3.743, 4.887], [4.449, 3.302, 10.896], [5.7, 1.109, 9.793], [6.988, 9.124, 4.328], [7.475, 0.868, 6.864], [10.769, 10.166, 5.379], [8.688, 9.232, 7.147], [8.677, 4.518, 11.322], [1.553, 10.737, 6.836], [10.946, 7.028, 8.283], [3.037, 11.286, 1.59], [2.569, 6.059, 4.311], [3.911, 10.437, 5.13], [5.229, 1.767, 1.905], [8.627, 2.821, 8.442], [10.743, 4.546, 7.097], [2.529, 5.18, 0.456], [7.715, 1.512, 0.871], [11.099, 11.06, 8.587], [3.516, 2.099, 5.548], [0.699, 3.704, 10.561], [2.825, 8.183, 6.711], [6.363, 5.552, 11.473], [6.034, 3.084, 7.552]]}}, "run_times": ["melt and quench on the learned potential PET-MAD-S 1.6 (with VASP's single points, to correct its pressure), 6 runs (99 to 104 atoms): 5,980 to 8,807 s each on 4 vCPUs (AMD EPYC).", "r²SCAN+rVV10 relaxation in VASP, 6 runs (99 to 104 atoms): 341 to 3,956 s each on 16 vCPUs (AMD EPYC).", "r²SCAN response to a field in VASP, 4 runs (99 atoms): 1,277 to 3,489 s each on 16 vCPUs (AMD EPYC, Intel Xeon).", "r²SCAN response to a field in VASP (again, by damped steps, as the Born charges had missed their sum rule) (99 atoms): 2,570 s on 16 vCPUs (Intel Xeon).", "r²SCAN+rVV10 force constants in VASP, 4 runs (99 atoms): 501 to 1,259 s each on 16 vCPUs (AMD EPYC, Intel Xeon).", "r²SCAN+rVV10 elastic constants in VASP, 6 runs (99 to 104 atoms): 834 to 2,186 s each on 16 vCPUs (AMD EPYC, Intel Xeon).", "HSE06 levels in VASP, 4 runs (99 atoms): 334 to 456 s each on 16 vCPUs (AMD EPYC, Intel Xeon).", "r²SCAN optical spectrum in VASP, 4 runs (99 atoms): 825 to 1,096 s each on 16 vCPUs (AMD EPYC, Intel Xeon)."]}